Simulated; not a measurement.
{"formula": "Pt3AuO6", "space_group": "Cmmm", "property": "magnetic ordering temperature, exchange couplings and magnons", "method": {"name": "r²SCAN linear response, with a classical Monte Carlo", "program": "The DFT code and UppASD 6.0.2", "known_error": "Our tests had too few crystals with such spins to give its error, but a weak ferromagnet's temperature can be over ten times too high."}, "notes": ["These values belong to the calculated collinear order, which may well not be the real one, and another order would have others.", "The spins are turned slightly, with all the electrons free to relax, and the energy is mapped on E = −Σ J e·e over pairs of unit vectors, so a positive J favours parallel spins.", "The response is on a k-mesh of 1,000 points, with 112 empty bands and a smearing of 0.1 eV.", "The model leaves out anisotropy, which can hold a collinear order against a small gain.", "The Curie–Weiss temperature is much rougher than an ordering temperature, and can have the wrong sign where couplings compete.", "A coupling's neighbours are the number of such pairs that an atom of its first site has, on average.", "An element's sites are numbered as they come in the structure.", "The values leave out spin–orbit coupling.", "The remaining notes are on the crystal's structure and ground state.", "Without a U, r²SCAN can turn an insulating oxide or halide with moments into a metal.", "r²SCAN can give a metal moments that are too large, or that the real one lacks, and can choose the wrong order."], "caution": "Some of these results are doubtful; see the notes after them.", "structure": {"cell": {"a": 7.306, "b": 10.348, "c": 3.124}, "sites": [["Pt", "2a", 0, 0, 0], ["Pt", "4f", 0.25, 0.25, 0.5], ["Au", "2b", 0.5, 0, 0], ["O", "4j", 0, 0.3384, 0.5], ["O", "8p", 0.1988, 0.1314, 0]], "relaxed_in": "r²SCAN", "starting_structure": "a calculated one from the Alexandria database"}, "values": {"curie_temperature_K": null, "mean_field_temperature_K": null, "curie_weiss_temperature_K": 70, "model_keeps_the_order": false, "magnon_bandwidth_meV": null, "mean_spins_with_what_they_induce_μB": {"Au": 0.9}, "chief_couplings": [{"pair": "Au–Au", "distance_Å": 3.12, "neighbours": 2, "J_meV": 6.4}, {"pair": "Au–Au", "distance_Å": 6.25, "neighbours": 2, "J_meV": -2.18}, {"pair": "Au–Au", "distance_Å": 6.33, "neighbours": 4, "J_meV": -1.34}, {"pair": "Au–Au", "distance_Å": 7.06, "neighbours": 8, "J_meV": 0.39}, {"pair": "Au–Au", "distance_Å": 7.31, "neighbours": 2, "J_meV": 3.9}, {"pair": "Au–Au", "distance_Å": 8.9, "neighbours": 8, "J_meV": 0.66}]}, "ground_state": {"method": "r²SCAN", "program": "dft", "energy_above_hull_meV_per_atom": 102, "magnetic_order": "ferromagnetic"}, "notes_on_the_results": {"notes": ["An oxide or a halide without a gap is often a false metal, whose couplings can be far from the real crystal's.", "In this calculation it is a metal. The moment on O1 (0.18 μB) counts as induced, and not as a spin.", "All of one atom's couplings add up to: Au +18.1 meV. The model fades them out between 7 and 14 Å, and each sum is of the faded ones, though the chief couplings are given whole.", "Cooled in UppASD, the model ends in a spiral with a period of about 8.6 Å, 3.3 meV per spin below this order. That gain is 26.6% of the cooled state's energy. In that state the Au–Au pairs at 3.12 Å that are parallel in this order have a mean cosine of +0.31, and the Au–Au pairs at 6.33 Å that are parallel in this order have a mean cosine of −1.00.", "In a classical Monte Carlo (UppASD) the cooled state orders at 66 K, against 94 K in mean field. Since that state isn't the collinear order that was calculated, neither of its temperatures is given as a value. Couplings from small turns may not hold so far from the calculated order, so they suggest only that turning some spins would lower it. Moments this small change their size as they turn, which the model leaves out, so the temperatures may be wrong by a factor of two or more."]}, "run_times": {"this_property": ["r²SCAN single point (10 atoms, 144 k-points, spin-polarised, light settings): 20 s on 4 vCPUs (Intel Xeon).", "r²SCAN single point with exchange couplings (10 atoms, 1,000 k-points, spin-polarised): 14 min on 16 vCPUs (AMD EPYC).", "UppASD, classical Heisenberg Monte Carlo temperature scan with the model's ground state (1 spin and 48 couplings per cell, supercells of some thousands of spins): 51 s on 16 vCPUs (AMD EPYC).", "Together these used 3.9 vCPU-hours."]}}